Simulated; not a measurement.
{"formula": "LaPt3AuB", "space_group": "P6/mmm", "property": "relaxed structure and formation energy", "method": {"name": "r²SCAN", "program": "our DFT code", "known_error": "On alloys and other crystals with few anions or none in our tests, it missed measured formation enthalpies by 0.05 eV per atom and volumes by 1.5% on average. Its competing phases and elements may have used any of our builds. Put on one zero, their energies agreed within 0.13 meV per atom in nine of ten, but about one magnetic run in fifty ended in another state."}, "notes": ["A learned potential took the relaxation's first steps, and DFT finished it. No distortion of lower symmetry was looked for, except any that an order of spins or orbitals brings, so the crystal may be unstable against one.", "The values with spin–orbit coupling rest on a further run, with no atom moved. All the others leave it out. In our tests on six compounds, our DFT code and VASP differed by 0.01 eV per atom on average in the coupling's effect on the formation energy.", "The hull is built from a list of measured and predicted phases of these elements, in the same method. Most of those were relaxed by a learned potential and then loosely by DFT, which in a few left the potential's cell as it was.", "In our tests the cohesive energies of 22 transition metals missed by 0.4 eV per atom on average, and a compound carries its elements' errors in proportion.", "The states at the Fermi level are averaged over about 0.1 eV.", "A label such as La1 counts that element's sites, in the structure's order.", "The formation energy is relative to double hcp La, fcc Pt, fcc Au and α-rhombohedral B.", "Our list of phases has no other structure of this formula, so none was compared."], "values": {"formation_energy_eV_per_atom": -0.844, "energy_above_hull_meV_per_atom": 0, "cohesive_energy_eV_per_atom": 5.94, "band_gap_eV": 0.0, "states_at_fermi_level_per_eV_per_atom": 0.37, "unenhanced_sommerfeld_coefficient_mJ_per_K2_per_mol_of_atoms": 0.88, "density_g_per_cm3": 15.03, "volume_Å3_per_atom": 17.16, "magnetic_order": "none", "formation_energy_with_spin_orbit_eV_per_atom": -0.824, "band_gap_with_spin_orbit_eV": 0.0, "states_at_fermi_level_with_spin_orbit_per_eV_per_atom": 0.38, "dimensions_of_bonding": 3, "is_polar": false, "nearest_neighbours_Å": {"Pt–B": 2.2, "Pt–Au": 2.84, "La–Pt": 3.16, "La–Au": 3.21}, "neighbours": {"La1": "6 Au at 3.21 Å, 12 Pt at 3.64 Å and 2 La at 3.84 Å", "La2": "12 Pt at 3.16 Å, 6 B at 3.21 Å and 2 La at 3.84 Å", "Pt": "2 B at 2.20 Å (94° apart), 5 Pt (4 at 2.78 and 1 at 2.99 Å), 2 Au at 2.84 Å and 4 La (2 at 3.16 and 2 at 3.64 Å)", "Au": "6 Pt at 2.84 Å, 3 La at 3.21 Å and 3 Au at 3.21 Å", "B": "6 Pt at 2.20 Å and 3 La at 3.21 Å [BPt₆La₃ tricapped trigonal prism]"}, "lowest_mixture_of_other_formulas": [{"formula": "LaPt6B2", "space_group": "P6/mmm", "share_of_atoms": 0.412, "formation_energy_eV_per_atom": -0.76, "structure_is_from": "Alexandria"}, {"formula": "LaPt3B", "space_group": "P4mm", "share_of_atoms": 0.376, "formation_energy_eV_per_atom": -0.98, "structure_is_by_analogy": true}, {"formula": "La14Au51", "space_group": "P-6", "share_of_atoms": 0.212, "formation_energy_eV_per_atom": -0.712, "structure_is_from": "the Materials Project"}], "energy_above_that_mixture_meV_per_atom": -11}, "structure": {"cell": {"a": 5.567, "c": 7.672}, "sites": [["La", "1a", 0, 0, 0], ["La", "1b", 0, 0, 0.5], ["Pt", "6i", 0.5, 0, 0.3049], ["Au", "2c", "1/3", "2/3", 0], ["B", "2d", "1/3", "2/3", 0.5]], "relaxed_in": "r²SCAN", "before_relaxation": {"source": "a calculated one, made by putting other elements into a structure from the Materials Project or the Crystallography Open Database and relaxing it with the learned potential PET-OMat", "space_group": "P6/mmm", "cell": {"a": 5.59, "c": 7.705}, "sites": [["La", "1a", 0, 0, 0], ["La", "1b", 0, 0, 0.5], ["Pt", "6i", 0.5, 0, 0.3043], ["Au", "2c", "1/3", "2/3", 0], ["B", "2d", "1/3", "2/3", 0.5]]}}, "notes_on_the_results": {"notes": ["The relaxed crystal is itself among the listed phases, one built by analogy with a form of LaPdPt₃B.", "No lower state came from starting with parallel spins."]}, "run_times": {"relaxation_and_ground_state": ["The learned potential PET-MAD, first guess at the structure, which DFT may not use (12 atoms): 15 s on 4 vCPUs (AMD EPYC).", "Our DFT code, r²SCAN single point, 5 runs (12 atoms): from 9 s (245 k-points, light settings) to 19 s (567 k-points) on 4 vCPUs (AMD EPYC), summing to 73 s.", "Our DFT code, r²SCAN relaxation (12 atoms, 245 k-points, 5 steps): 9 s on 16 vCPUs (AMD EPYC).", "Our DFT code, r²SCAN single point with band energies (12 atoms, 245 k-points, bands at 109 k-points): 10 s on 16 vCPUs (AMD EPYC).", "Our DFT code, r²SCAN single point with density of states (12 atoms, 108 k-points, 864-point k-mesh for the density of states): 19 s on 4 vCPUs (AMD EPYC).", "Our DFT code, r²SCAN+SOC single point with density of states (12 atoms, 108 k-points, 864-point k-mesh for the density of states): 22 s on 16 vCPUs (AMD EPYC).", "Together these used 18 vCPU-minutes."]}}